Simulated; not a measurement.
{"formula": "Cs2Ho2PuS6", "space_group": "C2/m", "property": "band gap", "method": {"name": "HSE06, without phonons or spin–orbit coupling", "program": "Our DFT code (and our DFT code for the ground state's spin–orbit coupling)", "known_error": "We have no test on such magnets, and in our tests on four magnetic dioxides of actinides HSE06 missed the measured gap by 0.3 eV on average."}, "notes": ["Whether the gap is direct is judged in the zone of the magnetic cell, which is twice as large as the crystal's primitive cell and folds its bands.", "Real 4f levels can lie within the gap, and absorb light below it.", "Spin–orbit coupling, which is left out, splits a partly filled f shell, and may change this gap markedly.", "The remaining notes are on the crystal's structure and ground state.", "Ho is calculated as trivalent, with its 4f electrons held in the core, so their moment and levels are left out. Its PAW file is pslibrary's, regenerated with an added f projector that was set by agreement with VASP.", "A partly filled 5f shell has several states in r²SCAN, and a calculation can end in one that is up to 0.1 eV per atom above the lowest, with another gap and another ranking of the magnetic orders.", "r²SCAN puts the filled 5f levels of plutonium too high and the empty ones too low, so the real gap may be much wider than r²SCAN's.", "r²SCAN+rVV10 can choose the wrong magnetic order, or give one to a crystal that really has none."], "caution": "The crystal's structure or ground state is in some doubt; see the notes after the results.", "values": {"band_gap_eV": 2.15, "gap_type": "indirect", "least_direct_gap_eV": 2.21, "band_gap_with_spin_orbit_eV": null}, "structure": {"cell": {"a": 6.887, "b": 11.985, "c": 8.493, "beta": 106.16}, "sites": [["Cs", "4g", 0, 0.1682, 0], ["Ho", "4h", 0, 0.3334, 0.5], ["Pu", "2c", 0, 0, 0.5], ["S", "4i", 0.2686, 0, 0.3221], ["S", "8j", 0.2246, 0.1656, 0.6778]], "relaxed_in": "r²SCAN+rVV10", "starting_structure": "a calculated one from the Alexandria database"}, "ground_state": {"method": "r²SCAN+rVV10", "program": "Our DFT code, and our DFT code for spin–orbit coupling", "energy_above_hull_meV_per_atom": 6, "band_gap_eV": 0.88, "band_gap_with_spin_orbit_eV": 0.83, "magnetic_order_without_4f_moments": "antiferromagnetic"}, "notes_on_the_results": {"notes": ["HSE06 with spin–orbit coupling isn't set up here for magnets. The change that the coupling makes in r²SCAN+rVV10 would leave a gap of 2.09 eV, but what it does to this partly filled shell there needn't hold in HSE06.", "The remaining notes are on the crystal's structure and ground state.", "The ground state's moments on plutonium are the spins alone, without the orbital moments that spin–orbit coupling brings. The real moments on plutonium, and their order, may be quite different, or they may vanish.", "In its magnetic order, a distortion strains the crystal by up to 0.4% and shifts atoms by up to 0.01 Å, which is averaged out in the structure that is given.", "The earlier builds can't add it with PAW files that hold 4f electrons in the core. The runs started from the ground state's moments, but not from its filling of the f orbitals, and may have ended in another. The two runs' gaps are 0.90 eV with the coupling and 0.96 eV without it, and the gap that is given adds that change to the ground state's own. The run with the coupling was started afresh, and also from the state without it. The starts ended within 0.1 meV per atom of each other, and the first is given. The spins' common axis was held where it started, and another may be lower in energy."]}, "run_times": {"this_property": ["Our DFT code, HSE06 single point with band energies, 2 runs (22 atoms, 12 k-points, bands at 6 k-points, spin-polarised): 22 to 25 min each on 32 vCPUs (Intel Xeon).", "Our DFT code, PBEsol+U single point, 2 runs (22 atoms, 6 k-points, spin-polarised): 39 to 81 s each on 4 vCPUs (Intel Xeon).", "Our DFT code, PBEsol+U search for the lowest filling of the orbitals (22 atoms, 6 k-points, spin-polarised, light settings): 3.6 min on 4 vCPUs (Intel Xeon).", "Together these used 25 vCPU-hours."]}}